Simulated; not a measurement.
{"formula": "CaAl2Si2O8", "space_group": "P2_1", "property": "piezoelectric response", "method": {"name": "r²SCAN, from the Berry phases and stresses of strained cells, the Born charges and the vibrations at Γ, at 0 K", "program": "dft", "known_error": "In our tests of r²SCAN on three crystals like wurtzite, d₃₃ was 2 to 20% from the measured one, and a soft crystal's coefficients, or those whose electrons' and atoms' parts largely cancel, can be much further off."}, "notes": ["The coefficients are the independent ones of one domain, in Voigt's notation, with x along a and y in the plane of a and b. e is for a held strain, and d for a free crystal. Both change sign in the inverted crystal.", "The remaining notes are on the crystal's structure and ground state.", "The gap in r²SCAN is typically 20 to 30% too narrow, by our tests."], "values": {"largest_longitudinal_e_C_per_m2": 0.24, "largest_longitudinal_d_pC_per_N": 3.3, "largest_shear_d_pC_per_N": 6.2, "size_of_hydrostatic_d_pC_per_N": 0.8, "largest_longitudinal_g_mV_m_per_N": 52.4, "largest_thickness_coupling_k2_percent": 0.6, "largest_shear_thickness_coupling_k2_percent": 2.0, "largest_clamped_film_e31f_C_per_m2": 0.34, "largest_harvesting_figure_GPa": 1.9, "e_C_per_m2": {"e14": 0.04, "e16": -0.1, "e21": -0.25, "e22": 0.24, "e23": 0.01, "e25": 0.01, "e34": 0.08, "e36": -0.02}, "d_pC_per_N": {"d14": 0.8, "d16": -1.9, "d21": -4.2, "d22": 3.3, "d23": 0.1, "d25": 0.0, "d34": 1.5, "d36": -0.5}, "elastic_constants_GPa": {"C11": 104, "C12": 56.4, "C13": 44.1, "C22": 140, "C23": 51.9, "C33": 157, "C44": 52.7, "C55": 40.1, "C66": 52.4, "C15": -0.9, "C25": 0.8, "C35": 4.6, "C46": 3.8}}, "structure": {"cell": {"a": 4.85, "b": 8.586, "c": 8.233, "beta": 90.25}, "sites": [["Ca", "2a", 0.1368, 0, 0.2501], ["Al", "2a", 0.1006, 0.6681, 0.4356], ["Al", "2a", 0.3988, 0.3711, 0.0708], ["Si", "2a", 0.0949, 0.6824, 0.0486], ["Si", "2a", 0.3894, 0.3587, 0.4494], ["O", "2a", 0.0023, 0.1725, 0.7655], ["O", "2a", 0.1728, 0.2106, 0.0681], ["O", "2a", 0.1895, 0.2054, 0.442], ["O", "2a", 0.2186, 0.5003, 0.5379], ["O", "2a", 0.2318, 0.5263, 0.9701], ["O", "2a", 0.3046, 0.8309, 0.0418], ["O", "2a", 0.339, 0.8228, 0.4405], ["O", "2a", 0.4758, 0.411, 0.2704]], "relaxed_in": "r²SCAN", "starting_structure": "a calculated one from the Open Quantum Materials Database"}, "ground_state": {"method": "r²SCAN", "program": "dft", "energy_above_hull_meV_per_atom": 4, "magnetic_order": "none"}, "notes_on_the_results": {"notes": ["The longitudinal e is largest in size along b, at +0.24 C/m². Of that, +0.03 comes from the electrons with the atoms held, and +0.21 from the atoms' shifts, which follow the vibration at 117 cm⁻¹ (53% Ca and 42% O, by kinetic energy).", "A plate's most nearly longitudinal thickness vibration has a coupling k² of up to 0.6%, with the plate's normal along b. Along it, the static permittivity with the cell held is 7.0, and the stiffness against stretching is 140 GPa. A shear thickness vibration's k² is up to 2.0%, with the normal along (x, y, z) = (0.58, 0.81, 0.00). Its motion is along (x, y, z) = (0.83, −0.56, −0.04), with an e of 0.20 C/m² in size and a stiffness at zero field of 34.7 GPa. The static permittivity along that normal is 6.6.", "In a film that its substrate holds in the plane, the transverse coefficient e₃₁,f, which is the charge on its faces for a stretch in the plane, is up to 0.34 C/m² in size, with the film's normal along b. With that normal, e₃₁,f is −0.34 C/m² for a stretch along (x, y, z) = (1.00, 0.00, −0.02), against −0.08 for one across that. Of the −0.34, −0.01 comes from the electrons with the atoms held, and −0.33 from the atoms' shifts, to which the vibration at 119 cm⁻¹ (60% O and 27% Ca, by kinetic energy) gives −0.23. The harvesting figure e₃₁,f²/ε is up to 1.9 GPa, with the normal along b, where the film's relative permittivity is 7.0.", "In size, the largest longitudinal d is 3.3 pC/N, along b. The largest voltage coefficient g of a plate with electrodes on its faces, which is d over the free crystal's permittivity, both along its normal, is 52.4 mV m/N, along b. The largest shear coefficient of any cut is 6.2 pC/N in size, with the field along (x, y, z) = (0.55, 0.84, 0.00), and the shear in a plane that contains the field. The hydrostatic coefficient, which is the polarisation that an equal pressure on all sides gives, is 0.8 pC/N in size. For a field along the polar axis, in whichever sense gives the larger result, the least of the three principal strain coefficients is −3.3 pC/N."]}, "run_times": {"this_property": ["r²SCAN DFPT Γ-point phonons, permittivity and Born charges with their ground state (26 atoms, 36 k-points, further k-points of its own for the field's response): 98 s on 16 vCPUs (Intel Xeon).", "r²SCAN single point with Berry-phase polarisation, 5 runs (26 atoms, 45 k-points): 31 to 54 s each on 4 vCPUs (Intel Xeon), summing to 3.6 min.", "r²SCAN single point with Berry-phase polarisation, 4 runs (26 atoms, 45 k-points): 8 to 17 s each on 16 vCPUs, summing to 49 s.", "Together these used 54 vCPU-minutes."]}}